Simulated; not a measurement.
{"formula": "Y2AgZn5", "space_group": "Cmcm", "property": "optical response and colour of a metal", "method": {"name": "r²SCAN", "program": "dft", "known_error": "In our tests on 21 metals, its reflectance near 633 nm missed the measured one by 4 percentage points in the median, but by 19 to 28 in copper, TiN and AuAl₂, and in an earlier test by 38 in VN."}, "notes": ["The spectrum is that of independent particles, without local fields or spin–orbit coupling. The free electrons' damping isn't calculated, but taken as 0.1 eV. The transitions between bands are smeared by 0.1 eV, and their lifetimes, which would smooth peaks and dips, are left out.", "A reflectance is a flat surface's at normal incidence, and the colour is that of its mirror reflection in daylight. They and ε are means over polarisations. The film is free-standing and has that mean ε, and the sunlight is AM1.5G. The sphere is far smaller than the wavelength, and a value for a range is a mean over photon energy.", "The lowest plasmon is taken as the first energy at which ε₁ rises through zero with an ε₂ under 2, or under 5 if that zero is sharp. The strongest peak of energy loss can lie far higher. Over 8 eV ε₁ often grazes zero, so the plasmon can be many eV wide, and another zero could have counted. Its energy hasn't been tested against measurement."], "values": {"unscreened_plasma_energy_of_free_electrons_eV": 3.8, "least_unscreened_plasma_energy_over_polarisations_eV": 2.58, "polarisation_of_plasmon_and_onset": "along a", "lowest_plasmon_eV": 12.42, "interband_onset_eV": null, "reflectance_percent": {"450 nm": 50, "550 nm": 60, "633 nm": 69, "650 nm": 70}, "permittivity_at_633_nm": {"ε1": -11, "ε2": 12}, "interband_ε2": {"0.5 eV": 98, "0.75 eV": 78, "1 eV": 53, "1.25 eV": 37, "1.5 eV": 21, "2 eV": 12, "3 eV": 7.5, "5 eV": 6.8}, "plasmonic_quality_−ε1/ε2_at_633_nm": 0.93, "colour_CIELAB": {"L*": 82, "a*": 3, "b*": 11, "C*": 11}, "sunlight_absorbed_by_an_opaque_piece_percent": 32, "daylight_through_a_10_nm_film_percent": 36, "width_of_hyperbolic_range_eV": 0.0, "absorption_of_a_small_sphere_in_water_um2_per_um3": {"400 to 700 nm": 26, "700 to 1350 nm": 3.6}, "mean_interband_ε2_from_800_to_2500_nm": 55}, "structure": {"cell": {"a": 4.227, "b": 16.037, "c": 8.949}, "sites": [["Y", "4a", 0, 0, 0], ["Y", "4c", 0, 0.1976, 0.25], ["Ag", "4c", 0, 0.5521, 0.25], ["Zn", "4c", 0, 0.393, 0.25], ["Zn", "8f", 0, 0.1873, 0.6087], ["Zn", "8f", 0, 0.3481, 0.5198]], "relaxed_in": "r²SCAN", "starting_structure": "a calculated one from the Alexandria database"}, "ground_state": {"method": "r²SCAN", "program": "dft", "energy_above_hull_meV_per_atom": 38, "magnetic_order": "none"}, "notes_on_the_results": {"notes": ["The free electrons' plasma energy is 3.80 eV (4.8 along a, 2.6 along b and 3.7 along c). The plasmon is given for light polarised along a, where the crystal conducts best. That polarisation's ε₁ first rises through zero at 3.10 eV, but with an ε₂ of 7.9 that is too damped to count as a plasmon. The lowest zero that is sharp, or has little loss, is the plasmon at 12.42 eV.", "Up to 8 eV, the mean ε₂ of the transitions between bands has a local peak of 11 at 4.2 eV. For light polarised along a, the ε₂ of the transitions between bands is already over 1 at 0.3 eV, the lowest energy that is looked at, so no onset is given. A clear window, in which it stays under 1 just above the plasmon, is looked for only where the plasmon lies under 5 eV.", "At 633 nm, depending on the polarisation, it reflects 69% along a, 70% along b and 67% along c, a contrast of 3 points.", "The absorption of a small sphere of it in water has no strong, clear peak between 0.5 and 5 eV, but rises to 76 μm² per μm³ by 5 eV. The sphere's plasmon needs ε₁ near −3.5 and a small ε₂.", "From 3.11 eV to 3.76 eV, ε₁ is negative for one polarisation and positive for another, and that is the widest of several such stretches. But to count as hyperbolic it has to be larger in size than ε₂ in both, and no such range is 0.05 eV wide. Within that stretch it comes nearest at 3.33 eV, where ε is 1.7 + 8.3i along a, −1.3 + 5.9i along b and −0.05 + 9.5i along c."]}, "run_times": {"this_property": ["r²SCAN single point with independent-particle optics (16 atoms, 240 k-points, 60-point k-mesh for the optics, 212 bands, k·p interpolation between the k-points): 51 s on 16 vCPUs (AMD EPYC)."]}}